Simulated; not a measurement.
{"formula": "Bi4Mg(P2O7)4", "space_group": "P1", "property": "band gap", "method": {"name": "HSE06, without phonons or spin–orbit coupling, but for the values that name the coupling", "program": "dft", "known_error": "In our tests on 150 semiconductors to which it gave 1 to 4 eV, HSE06 missed the measured gap by 0.3 eV on average, and was up to about 1 eV too narrow in ionic ones."}, "notes": ["HSE06's band edges were sought on its k-mesh, at points where the ground state's bands lie at or near their edges, and where its own levels pointed to a narrower gap. So a place that symmetry doesn't fix is usually taken from those bands, and is only rough.", "The change that spin–orbit coupling makes to the gap is from HSE06 made self-consistent with it.", "Coordinates of k are in the reciprocal axes of the conventional cell."], "caution": "The crystal's structure or ground state is in some doubt; see the notes after the results.", "values": {"band_gap_eV": 1.19, "gap_type": "indirect", "valence_top_at": "near k = (0.21, −0.39, 0.02)", "conduction_bottom_at": "Γ", "least_direct_gap_eV": 1.24, "least_direct_gap_at": "zone-boundary point k = (0, 0.5, 0)", "band_gap_with_spin_orbit_eV": 1.2, "least_direct_gap_with_spin_orbit_eV": 1.26}, "structure": {"cell": {"a": 5.125, "b": 8.889, "c": 13.236, "alpha": 77.73, "beta": 88.97, "gamma": 87.98}, "sites": [["Bi", "1a", 0, 0, 0], ["Bi", "1a", 0.0227, 0.5669, 0.4938], ["Bi", "1a", 0.5448, 0.4863, 0.0368], ["Bi", "1a", 0.577, 1.017, 0.5319], ["Mg", "1a", 0.0449, 0.167, 0.7297], ["P", "1a", 0.0356, 0.6661, 0.8904], ["P", "1a", 0.0442, 0.2853, 0.1656], ["P", "1a", 0.0422, 0.2367, 0.4005], ["P", "1a", 0.0654, 0.8291, 0.6714], ["P", "1a", 0.4779, 0.81, 0.1278], ["P", "1a", 0.5101, 0.245, 0.8613], ["P", "1a", 0.5247, 0.7653, 0.3581], ["P", "1a", 0.532, 0.3642, 0.6476], ["O", "1a", 0.0311, 0.6814, 0.7706], ["O", "1a", 0.1009, 0.2197, 0.2817], ["O", "1a", 0.1026, 0.1595, 0.1095], ["O", "1a", 0.1543, 0.3893, 0.4076], ["O", "1a", 0.1873, 0.7997, 0.1156], ["O", "1a", 0.1849, 0.0961, 0.4646], ["O", "1a", 0.2081, 0.4312, 0.1285], ["O", "1a", 0.2394, 0.7281, 0.3785], ["O", "1a", 0.2893, 0.138, 0.8551], ["O", "1a", 0.3277, 0.6388, 0.9214], ["O", "1a", 0.3554, 0.837, 0.6512], ["O", "1a", 0.3703, 0.2256, 0.6421], ["O", "1a", 0.4468, 0.5137, 0.579], ["O", "1a", 0.4812, 0.3885, 0.7675], ["O", "1a", 0.4734, 0.3041, 0.9625], ["O", "1a", 0.5497, 0.8399, 0.2356], ["O", "1a", 0.5862, 0.9465, 0.0505], ["O", "1a", 0.61, 0.8964, 0.405], ["O", "1a", 0.6256, 0.6562, 0.1192], ["O", "1a", 0.7092, 0.6267, 0.3761], ["O", "1a", 0.7523, 0.3409, 0.1575], ["O", "1a", 0.7509, 0.2277, 0.417], ["O", "1a", 0.7789, 0.171, 0.854], ["O", "1a", 0.8242, 0.329, 0.64], ["O", "1a", 0.8837, 0.5189, 0.9377], ["O", "1a", 0.9096, 0.7851, 0.5866], ["O", "1a", 0.9158, 0.807, 0.9189], ["O", "1a", 0.9446, 0.9713, 0.7021]], "relaxed_in": "r²SCAN", "starting_structure": "a calculated one from the Materials Project"}, "ground_state": {"method": "r²SCAN", "program": "dft", "energy_above_hull_meV_per_atom": 70, "band_gap_eV": 0.46, "band_gap_with_spin_orbit_eV": 0.47, "magnetic_order": "none"}, "notes_on_the_results": {"notes": ["The coupling changes the ground state's gap by at most a third, and on average narrows its direct gaps by under a third of the least one, so the bands are taken not to be inverted by it.", "The remaining notes are on the crystal's structure and ground state.", "Learned potentials relaxed some other structures of this formula and put them higher, and DFT didn't calculate them, so one may still be lower.", "The ground state's band edges weren't searched for again with spin–orbit coupling, so its gap with that may be too wide."]}, "run_times": {"this_property": ["HSE06 single point with band energies, 2 runs (41 atoms): 70 s (24 k-points, bands at 7 k-points) and 72 s (20 k-points, bands at 9 k-points) on 32 vCPUs (AMD EPYC).", "HSE06 single point with band energies (41 atoms, 8 k-points, bands at 7 k-points): 82 s on 16 vCPUs (AMD EPYC).", "HSE06+SOC single point with band energies (41 atoms, 20 k-points, bands at 1 k-point): 4.3 min on 32 vCPUs (AMD EPYC).", "Together these used 3.9 vCPU-hours."]}}